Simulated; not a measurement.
{"property": "capture of carriers at a defect's level", "host": "zinc-blende InP", "formula": "InP", "space_group": "F-43m", "defect": "Pd on a site of In", "symbol": "Pd_In", "level": "(-1/-2)", "series": ["Capture at the levels of Pd_In in zinc-blende InP", "Capture at the (-1/-2) level of Pd_In in zinc-blende InP, alone and with a neighbouring defect", "Capture at the (-1/-2) level of defects on a site of In in zinc-blende InP", "Capture at the (-1/-2) level of Pd on a cation's site, in several hosts"], "method": "Every value is calculated by DFT, and not measured, in our plane-wave PAW DFT code. Each is under its method's name: the screened hybrid HSE06; DD-r²SCAN, which is r²SCAN with a share of 1/ε∞ = 0.103 of unscreened exact exchange; the middle-range hybrid HISS; or plain r²SCAN, whose gap is too narrow. The cell has 216 sites, on r²SCAN's lattice, with one mean-value k-point and smooth cutoffs centred on 360 eV (HSE06 and HISS) and 390 eV (DD-r²SCAN and r²SCAN). Each charge's start came from a search of many sites, shapes and spins in r²SCAN and HSE06. HSE06 relaxed those starts. To find two states that a downhill path joins, one charge's structure is then given the other charge and relaxed. Each method relaxed both states at those spins, and followed each along the line through the minima, with closed shells kept unpolarised. Lower electronic states were searched for at both minima's structures, and not at the other points. The points take a looser SCF tolerance than the default, which moved a test's energy by under 0.2 meV. Where the carrier leaves its orbital on the defect, the difference of the two curves is extended as a straight line. Levels have Kumagai and Oba's correction (Phys. Rev. B 89, 195205), and count from that method's own band edges. The ions beyond the cell are added, as a second vibration that a point charge displaces, to the relaxation energies, Huang–Rhys factors, light, barriers and cross-sections. Cross-sections follow Alkauskas, Yan and Van de Walle (Phys. Rev. B 90, 075202), on each method's anharmonic curves. All take HSE06's electron–phonon coupling with the bands within 26 meV of the edge, uncorrected for the cell's charge, and a point charge's Sommerfeld factor at HSE06's harmonic mean mass. That analysis is by our own code. There is no spin–orbit coupling, dispersion term, vibrational entropy or narrowing of the gap by vibrations.", "lab_check": {"result": "This kind missed most of the marks that were set before it was compared with measurements. Only its levels passed. The figures are HSE06's, mostly for Si, Ge and GaN, and no gate oxide or silicon nitride was checked.", "levels": "Passed in HSE06 and DD-r²SCAN, and missed in the other two. 55 of 57 were found, and missed by 0.13 eV on average (10% of the gap), and by up to 0.67. DD-r²SCAN's missed by 0.13, HISS's by 0.18 and r²SCAN's by 0.28. Differences within a host missed by 0.14 eV, which is 90% of their mean size, though those over 0.2 eV had the right sign in 93% of pairs. The only three in oxides (Ga₂O₃ and ZnO) were all about 0.4 eV too shallow (34 to 71% of their depth). HSE06's gaps of GaN and AlN are 8% too narrow, and the other hybrids' 5 to 16% too wide. Oxides' gaps may be further off.", "relaxation_energies": "Missed. 20 were too large by 0.17 eV on average (53% of the measured mean), as an offset and not a factor, and the other hybrids' were larger still. In GaN about 0.07 eV of that comes from how the measured ones are defined. Changes within a host were good to 28%, and those over 0.1 eV had the right sign in 96% of pairs. Ten phonon energies were 37% too low, largely as they leave out the ions beyond the cell.", "light": "Missed. All 16 energies were too low, by 0.45 eV on average (17%; DD-r²SCAN's missed by 12% and HISS's by 11%) and by up to 1.3 in ZnO, though changes over 0.2 eV within a host all had the right sign. Ten widths in GaN were within 11% on average, but their order was unreliable.", "cross_sections": "Missed badly. 30 of 44 got a value. The 16 that release under three times their relaxation energy were off by a median factor of 10, and by up to 10⁵. The other 14 were off by a median factor of about 6,000, and by up to 10¹⁰ or more, nearly all too low, as were all 7 at attractive centres.", "barriers": "Missed. The cross-sections' own had a value for only 11, which missed by 0.02 eV on average, or as much as their size. Of the 16 classical barriers on the curves, 8 were under 0.1 eV, and the rest were 0.12 to 2.3 eV. So a high barrier or a small cross-section here doesn't show that the real capture is slow."}, "known_error": "A random sample, of 69 levels of 25 defects, was repeated in HSE06 in a cell about twice as large, at one k-point. In gaps over 2 eV the levels moved by 0.3% of the gap on average, the relaxation energies by 1.5% of their mean and the barriers by 5% of theirs. In narrower gaps those were 1.3%, 7% and 27%, the last mostly in a few cases. Cross-sections typically moved under twofold, but at worst by over 10⁵ (in Ge). By the later, fuller set of those repeats, about one in nine distances between the minima, and one in seven Huang–Rhys factors, moved by 10% or more. Searching 26 crossings in all coordinates changed their barriers by about 20% of their mean, and lowered 5 by over 0.1 eV. In a small cell, VASP's HSE06 repeated 172 sums of the two relaxation energies to 0.3% of their mean in the wider gaps, and to 0.5% in the narrower. In one more it ended in another electronic state, and was 55% higher. A barrier that rests on an extended curve is rough. Searching 47 defects again, with three times the random moves, found a state that was over 0.1 eV lower at 5 of their 154 stable charges (3%), all in oxides.", "definitions": "Q is the mass-weighted distance along the straight line from the higher charge's minimum (x = 0) to the lower's (x = 1). A charge's relaxation energy is its energy at the other's structure above its own minimum. Its phonon energy is from the cell's curvature along Q about that minimum, and its Huang–Rhys factor counts the phonons in its relaxation. A barrier on the curves is the least classical energy at which the two states meet, with the carrier at its band's edge. Tunnelling or a crossing off the line can make a real activation energy far lower, and a repulsive centre's field adds to it. Marcus's is (released − λ)²/4λ, for the mean relaxation energy λ, where the two are within twofold. A capture is inverted if it releases more than the final charge's relaxation energy. Light's energies are vertical ones, between the level and that band's edge. They're given where they lie in the gap and both charges keep the carrier on the defect, and don't show that it glows. A width is at half height, for a Gaussian. It takes one vibration along the line for all those in the cell, and so is narrower than they would give wherever soft and stiff ones both take part. A cross-section is for direct capture by many phonons alone, into one final structure, and is the coefficient over √(3kT/m), with the density-of-states mass. It leaves out capture through excited or hydrogen-like states, other vibrations, Auger capture and light, so a real one can be far larger. The carrier is taken to be in its band, though many oxides trap holes by themselves. A host's atom between the sites, with an empty site beside it, has sometimes just swung aside by about 1 Å, with its bonds whole. A small v is a vacancy.", "notes_with_values_in_HSE06_unless_they_name_another_method": ["Some of these results are doubtful; see the notes after them."], "band_gap_eV": {"HSE06": 1.35, "DD-r²SCAN": 1.48, "HISS": 1.73, "r²SCAN": 1.03}, "level_above_valence_band_eV": {"HSE06": 1.24, "DD-r²SCAN": 1.3, "HISS": 1.41, "r²SCAN": 1.04}, "distance_between_the_minima_u½Å": {"HSE06": 2.97, "DD-r²SCAN": 2.88, "HISS": 2.69, "r²SCAN": 2.87}, "longest_move_of_an_atom_Å": {"HSE06": 0.11, "DD-r²SCAN": 0.1, "HISS": 0.1, "r²SCAN": 0.1}, "part_of_each_relaxation_energy_from_ions_beyond_the_cell_eV": 0.03, "states": [{"charge": -1, "net_spin_μB": 2, "structure_in_HSE06": "One Pd lies on a 4-fold site of In, with 4 P at 2.39 to 2.44 Å.", "relaxation_energy_eV": {"HSE06": 0.18, "DD-r²SCAN": 0.17, "HISS": 0.18, "r²SCAN": 0.16}, "phonon_energy_meV": {"HSE06": 12, "DD-r²SCAN": 12, "HISS": 13, "r²SCAN": 11}, "Huang_Rhys_factor": {"HSE06": 13.0, "DD-r²SCAN": 13.0, "HISS": 12.0, "r²SCAN": 12.0}}, {"charge": -2, "net_spin_μB": 1, "structure_in_HSE06": "One Pd lies on a 4-fold site of In, with 4 P at 2.36 to 2.42 Å.", "relaxation_energy_eV": {"HSE06": 0.16, "DD-r²SCAN": 0.16, "HISS": 0.17, "r²SCAN": 0.15}, "phonon_energy_meV": {"HSE06": 12, "DD-r²SCAN": 12, "HISS": 13, "r²SCAN": 11}, "Huang_Rhys_factor": {"HSE06": 12.0, "DD-r²SCAN": 12.0, "HISS": 12.0, "r²SCAN": 11.0}}], "electron_capture": {"reaction": "Pd_In(-1) + e⁻ → Pd_In(-2)", "centre": "repulsive", "energy_released_eV": {"HSE06": 0.11, "DD-r²SCAN": 0.18, "HISS": 0.32, "r²SCAN": -0.01}, "barrier_rests_on_an_extended_curve_in": "DD-r²SCAN and HISS", "barrier_on_the_curves_eV": {"HSE06": 0.0, "DD-r²SCAN": 0.0, "HISS": 0.03, "r²SCAN": 0.04}, "Marcus's_barrier_eV": {"HSE06": 0.01, "DD-r²SCAN": 0.0, "HISS": 0.03, "r²SCAN": 0.04}, "emitted_light_eV": {"HISS": 0.15}, "absorbed_light_that_frees_the_carrier_eV": {"HSE06": 0.29, "DD-r²SCAN": 0.35, "HISS": 0.5, "r²SCAN": 0.15}, "doubts_on_the_cross_section": "The coupling along the line is very weak, as it is where symmetry forbids it, so other vibrations, or a band just past the edge, may carry the capture.", "direct_multiphonon_cross_section_at_300_K_cm²": {"HSE06": 3.1e-20, "DD-r²SCAN": 5.2e-20, "HISS": 2.3e-20, "r²SCAN": 2.4e-21}, "its_range_among_the_hybrids_in_decades": 0.4, "in_HSE06": {"coupling_eV_per_u½Å": 0.0001, "coupling_taken_at": "Pd_In(-2)", "Sommerfeld_factor_at_300_K": 0.18, "coefficient_at_300_K_cm³_per_s": 1.3e-12, "cross_section_cm²": {"150 K": 2.8e-20, "450 K": 3e-20}, "its_activation_energy_near_300_K_eV": 0.0}}, "hole_capture": {"reaction": "Pd_In(-2) + h⁺ → Pd_In(-1)", "centre": "attractive", "energy_released_eV": {"HSE06": 1.24, "DD-r²SCAN": 1.3, "HISS": 1.41, "r²SCAN": 1.04}, "barrier_rests_on_an_extended_curve_in": "HSE06, DD-r²SCAN, HISS and r²SCAN", "barrier_on_the_curves_eV": {"HSE06": 1.57, "DD-r²SCAN": 1.86, "HISS": 2.19, "r²SCAN": 1.25}, "Marcus's_barrier_eV": {"HSE06": 1.66, "DD-r²SCAN": 1.93, "HISS": 2.17, "r²SCAN": 1.31}, "emitted_light_eV": {"HSE06": 1.06, "DD-r²SCAN": 1.13, "HISS": 1.23, "r²SCAN": 0.88}, "its_width_at_0_K_eV": {"HSE06": 0.13, "DD-r²SCAN": 0.13, "HISS": 0.13, "r²SCAN": 0.12}, "absorbed_light_that_frees_the_carrier_eV": {"DD-r²SCAN": 1.46, "HISS": 1.58}, "doubts_on_the_cross_section": "In HSE06 the capture releases over three times its relaxation energy, where one vibration gives far too little, and other routes usually take over. An attractive centre often captures much faster through its hydrogen-like states.", "direct_multiphonon_cross_section_at_300_K_cm²": {"HSE06": "under 1e-24", "DD-r²SCAN": "under 1e-24", "HISS": "under 1e-24", "r²SCAN": "under 1e-24"}, "in_HSE06": {"coupling_eV_per_u½Å": 0.0094, "coupling_taken_at": "Pd_In(-1)", "Sommerfeld_factor_at_300_K": 11.0}}, "agreement_between_methods": {"the_level_lies": {"in the gap's upper half": "HSE06, DD-r²SCAN and HISS", "outside the gap": "r²SCAN"}, "the_lower_barrier_on_the_curves_is": {"the electron's": "HSE06, DD-r²SCAN, HISS and r²SCAN"}, "the_electron's_capture_is": {"not inverted": "HSE06 and r²SCAN", "inverted": "DD-r²SCAN and HISS"}, "the_hole's_capture_is": {"inverted": "HSE06, DD-r²SCAN, HISS and r²SCAN"}, "range_of_λ_among_the_hybrids_as_percent_of_its_mean": 5}, "atoms_in_HSE06": {"orbital_that_takes_the_carrier": "By Löwdin's projections at x = 0.5 and one k-point, which can make like atoms differ, it has 33% on Pd1 (mostly d), 18% on P1 (mostly p) and 17% on P2 (mostly p), and 5% on the half of the atoms that is furthest from the defect.", "bonds_and_near_distances_that_change_most_Å_from_-1_to_-2": ["In2–P1 2.564 → 2.508", "In4–P2 2.565 → 2.509", "P3–Pd1 2.393 → 2.363", "In1–P1 2.564 → 2.537", "In3–P2 2.564 → 2.539", "In5–P2 2.538 → 2.515"], "columns": "atom | place at x = 0, in Å from the defect's middle | move to x = 1, in Å | moments at x = 0 and 1, in μB | Bader charges likewise", "nearest_atoms": ["Pd1 | 0.00 0.00 0.00 | 0.09 -0.01 0.02 | 0.76 0.46 | 0.01 -0.08", "P1 | 1.43 -1.44 -1.27 | -0.05 -0.06 -0.07 | 0.20 0.05 | -0.74 -0.80", "P2 | 1.43 1.27 1.44 | -0.05 0.07 0.07 | 0.21 0.05 | -0.74 -0.80", "P3 | -1.28 -1.43 1.43 | 0.02 0.05 -0.04 | 0.21 0.15 | -0.74 -0.71", "P4 | -1.41 1.41 -1.40 | 0.04 -0.06 0.05 | 0.04 0.02 | -0.87 -0.82", "In1 | 2.92 -0.06 -2.84 | -0.03 -0.05 0.00 | 0.03 0.02 | 0.97 0.96", "In2 | 0.06 -2.92 -2.84 | 0.03 -0.05 -0.06 | 0.03 0.00 | 0.97 0.96", "In3 | 2.92 2.84 0.06 | -0.03 -0.01 0.05 | 0.03 0.03 | 0.97 0.96", "In4 | 0.05 2.84 2.93 | 0.03 0.06 0.06 | 0.03 0.00 | 0.97 0.96", "In5 | 2.97 -0.04 2.97 | -0.03 0.05 -0.01 | 0.01 0.00 | 0.97 0.96"]}, "curves_in_HSE06": {"columns": "x | Q in u½Å | the cell's energy in eV above its own minimum, of Pd_In(-1) | of Pd_In(-2). Brackets mark a point that the curve leaves out, as one charge's electrons are changing their state there or before it, and a dash one that wasn't obtained.", "points": ["-4.34 | -12.88 | 2.571 | –", "-3.12 | -9.28 | 1.386 | –", "-2.02 | -5.99 | 0.593 | –", "-0.97 | -2.87 | 0.138 | (0.351)", "0.00 | 0.00 | 0.000 | 0.136", "0.25 | 0.74 | 0.009 | 0.077", "0.50 | 1.49 | 0.038 | 0.034", "0.75 | 2.23 | 0.085 | 0.008", "1.00 | 2.97 | 0.150 | 0.000", "2.00 | 5.94 | (0.342) | 0.144", "3.03 | 9.02 | – | 0.607", "4.07 | 12.10 | – | 1.405", "5.16 | 15.32 | – | 2.601"]}, "host_crystal": {"primitive_cell_Å": ["2.9534 -2.9534 0.0000", "-2.9534 0.0000 -2.9533", "2.9534 2.9534 0.0000"], "supercell_matrix": [[-3, -6, -3], [-3, 0, 3], [-3, 0, -3]], "nearest_image_Å": 17.7, "means_over_directions_in_r²SCAN": {"optical_permittivity": 9.74, "static_permittivity": 12.7, "mean_longitudinal_optical_phonon_meV": 42}, "masses_of_one_band_and_valley_in_HSE06": {"electron": {"density_of_states": 0.081, "harmonic_mean": 0.081}, "hole": {"density_of_states": 0.68, "harmonic_mean": 0.17}}}, "notes_on_the_results": {"notes_with_values_in_HSE06_unless_they_name_another_method": ["In the search for starts Pd_In(-1) had another spin within 0.1 eV, so its spin is undecided.", "In r²SCAN the level lies outside the gap, so one of the two charges would give up its carrier to a band.", "In this host bonds that should be equal can come out slightly unequal. "]}, "run_times": ["HSE06 relaxation and search for lower electronic states in our DFT code, 3 runs (216 atoms): 46 to 76 s each on one H100.", "HSE06 in our DFT code: both charges' relaxations, the points of both curves, and the searches for lower electronic states (216 atoms): 561 s on one H100.", "HSE06 relaxation of the perfect supercell, and band edges in the primitive cell, in our DFT code (216 atoms): 14 s on one H100.", "HSE06 electron–phonon couplings with the band edges in our DFT code (216 atoms): 423 s on one H100.", "DD-r²SCAN in our DFT code: both charges' relaxations, the points of both curves, and the searches for lower electronic states (216 atoms): 643 s on one H100.", "DD-r²SCAN relaxation of the perfect supercell, and band edges in the primitive cell, in our DFT code (216 atoms): 18 s on one H100.", "HISS in our DFT code: both charges' relaxations, the points of both curves, and the searches for lower electronic states (216 atoms): 721 s on one H100.", "HISS relaxation of the perfect supercell, and band edges in the primitive cell, in our DFT code (216 atoms): 27 s on one H100.", "r²SCAN in our DFT code: both charges' relaxations, the points of both curves, and the searches for lower electronic states (216 atoms): 3,550 s on 32 vCPUs (AMD EPYC 9755).", "r²SCAN relaxation of the perfect supercell, and band edges in the primitive cell, in our DFT code (216 atoms): 38 s on 32 vCPUs (AMD EPYC)."]}